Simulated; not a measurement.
{"formula": "C24H32CoN10O10", "space_group": "P-1", "property": "orbital make-up of the electronic states", "method": {"name": "r²SCAN+rVV10, with Löwdin's projections of the states", "program": "our DFT code", "known_error": "In our tests on 61 crystals, our DFT code and VASP agreed within 0.05 eV on a centre and 1 point on a share nine times in ten, but another choice of orbitals often changes a share by 10 to 60% of itself, and typically moves a centre by 0.1 eV, or by 0.3 for an early metal's d and 0.7 for a metal's p."}, "notes": ["Our DFT code projects the states on free atoms' orbitals, made orthogonal by Löwdin's method, and our own script averages over energy, so counts and shares are approximate.", "The remaining notes are on the crystal's structure and ground state.", "Without a U, the gap in r²SCAN+rVV10 of a compound with moments on an open d shell can be several times too narrow.", "r²SCAN+rVV10 can choose the wrong magnetic order, or give one to a crystal that really has none."], "caution": "The crystal's structure or ground state is in some doubt; see the notes after the results.", "values": {"filled_shells": null, "shares_of_the_band_edges_percent": null}, "structure": {"cell": {"a": 8.658, "b": 9.212, "c": 9.747, "alpha": 104.32, "beta": 101.46, "gamma": 106.99}, "sites": [["Co", "1a", 0, 0, 0], ["C", "2i", 0.0669, 0.5167, 0.3509], ["C", "2i", 0.1158, 0.5817, 0.731], ["C", "2i", 0.1405, 0.6749, 0.3567], ["C", "2i", 0.1662, 0.4511, 0.4273], ["C", "2i", 0.1979, 0.3845, 0.0605], ["C", "2i", 0.287, 0.8413, 0.0994], ["C", "2i", 0.3098, 0.7584, 0.4346], ["C", "2i", 0.3332, 0.544, 0.5035], ["C", "2i", 0.3377, 0.2348, 0.1062], ["C", "2i", 0.3613, 0.0906, 0.1165], ["C", "2i", 0.366, 0.4785, 0.1071], ["C", "2i", 0.4596, 0.9079, 0.1585], ["O", "2i", 0.0256, 0.9559, 0.7803], ["O", "2i", 0.1678, 0.7274, 0.7397], ["O", "2i", 0.2056, 0.5119, 0.7847], ["O", "2i", 0.2349, 0.2127, 0.7157], ["O", "2i", 0.2539, 0.1119, 0.4296], ["N", "2i", 0.1808, 0.2323, 0.0604], ["N", "2i", 0.226, 0.9562, 0.0735], ["N", "2i", 0.4063, 0.6946, 0.5062], ["N", "2i", 0.453, 0.3814, 0.1355], ["N", "2i", 0.4958, 0.9339, 0.8319], ["H", "2i", 0.0847, 0.0774, 0.297], ["H", "2i", 0.0687, 0.8673, 0.7592], ["H", "2i", 0.0687, 0.7334, 0.3015], ["H", "2i", 0.0902, 0.4171, 0.0263], ["H", "2i", 0.1139, 0.3308, 0.4309], ["H", "2i", 0.1589, 0.1317, 0.7443], ["H", "2i", 0.2073, 0.3095, 0.7423], ["H", "2i", 0.2055, 0.7188, 0.0737], ["H", "2i", 0.2419, 0.1435, 0.5296], ["H", "2i", 0.3686, 0.1823, 0.4385], ["H", "2i", 0.3695, 0.8815, 0.4394], ["H", "2i", 0.4112, 0.4957, 0.5661], ["H", "2i", 0.3735, 0.8494, 0.7958], ["H", "2i", 0.4315, 0.6024, 0.1214], ["H", "2i", 0.4157, 0.5863, 0.8342], ["H", "2i", 0.4469, 0.1413, 0.8052]], "relaxed_in": "r²SCAN+rVV10", "starting_structure": "a measured one from the Crystallography Open Database"}, "ground_state": {"method": "r²SCAN+rVV10", "program": "our DFT code", "energy_above_hull_meV_per_atom": 156, "magnetic_order": "ferromagnetic", "kind_of_order_is_decided_in_this_method": false}, "notes_on_the_results": {"notes": ["A run for this analysis departs from the ground state's: a moment differs by 2.00 μB and the gap between the same k-points is 0.90 eV in place of 1.88. So one of the two isn't converged, or they are in different states. For that reason its figures, which follow, don't count as the crystal's values. Filled states per atom, of the shells that this analysis covers, with their centre, and in brackets their mean energies around the 10% and the 90% mark: Co 3d, 7.5 electrons at −0.94 eV (−3.92 to −0.11); C 2p, 2.4 electrons at −6.08 eV (−9.68 to −2.27); O 2p, 4.9 electrons at −5.07 eV (−9.06 to −2.63); N 2p, 3.4 electrons at −5.94 eV (−10.69 to −2.89); H 1s, 0.5 electrons at −7.88 eV (−10.85 to −5.21). Energies are from the valence-band top, and states are counted down to −12 eV. A shell may have gaps between its marks, and a little weight in a distant band can pull either one far out.", "A run for this analysis departs from the ground state's: a moment differs by 2.00 μB and the gap between the same k-points is 0.90 eV in place of 1.88. So one of the two isn't converged, or they are in different states. For that reason its figures, which follow, don't count as the crystal's values. States within 0.3 eV of the valence-band top: 80% Co 3d, 9% O 2p, 4% N 2p, 4% C 2p and 3% in other orbitals. The highest filled state itself is 70% Co 3d, 17% O 2p, 7% N 2p, 1% C 2p, 1% H 1s and 6% in other orbitals. States within 0.3 eV of the conduction-band bottom: 71% Co 3d, 16% N 2p, 2% C 2p, 1% H 1s, 1% O 2p and 10% in other orbitals. The lowest empty state itself is 71% Co 3d, 16% N 2p, 2% C 2p, 1% O 2p, 1% H 1s and 9% in other orbitals. The analysis covers only Co 3d, C 2p, O 2p, N 2p and H 1s, so any other shell, such as the s of Co, counts among the other orbitals, however large its part. The other spin's edge lies 0.29 eV below the top and 0.24 eV above the bottom. The top and the bottom have the same spin.", "The remaining notes are on the crystal's structure and ground state.", "Its volume ends 7% smaller than in the measured structure from which it began. The calculation leaves out thermal and zero-point expansion.", "The magnetic order is undecided, since the lowest states are too close to rank with confidence. The spins lie 8.7 Å or more apart and hardly couple, so they would be paramagnetic at all but the lowest temperatures."]}, "run_times": {"this_property": ["Our DFT code, r²SCAN+rVV10 single point with density of states, 2 runs (77 atoms, 294-point k-mesh for the density of states, spin-polarised): 11 min (36 k-points) and 22 min (80 k-points) on 16 vCPUs (Intel Xeon)."]}}